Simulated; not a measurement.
{"formula": "SrZnC", "space_group": "C2/m", "property": "electric field gradients and quadrupole couplings", "method": {"name": "r²SCAN", "program": "dft", "known_error": "In our tests on 74 crystals, 83 quadrupole couplings of various elements lay typically 10% from the measured ones, and within 25% four times in five, though small ones can be far off."}, "notes": ["The gradients are for atoms at rest. Vzz is the tensor's principal value of largest size. A coupling is the size of eQVzz/h, for the isotope's tabulated quadrupole moment Q (Stone, IAEA, INDC(NDS)-0833, 2021)."], "caution": "Some of these results are doubtful; see the notes after them.", "structure": {"cell": {"a": 7.617, "b": 4.131, "c": 8.678, "beta": 102.49}, "sites": [["Sr", "4i", 0.0767, 0, 0.2918], ["Zn", "4i", 0.3364, 0, 0.9981], ["C", "4i", 0.4209, 0, 0.4589]], "relaxed_in": "r²SCAN", "starting_structure": "a calculated one from the Alexandria database"}, "values": {"sites": {"Sr": {"Vzz_1e21_V_per_m2": -5.23, "asymmetry": 0.51, "isotope": "87Sr", "quadrupole_coupling_size_MHz": 38.6, "highest_NQR_line_MHz": 6.29}, "Zn": {"Vzz_1e21_V_per_m2": 1.72, "asymmetry": 0.88, "Vzz_axis": "at 87° to its shortest bond (to Zn)", "isotope": "67Zn", "quadrupole_coupling_size_MHz": 5.07, "highest_NQR_line_MHz": 1.37}, "C": {"Vzz_1e21_V_per_m2": -6.87, "asymmetry": 0.03}}}, "ground_state": {"method": "r²SCAN", "program": "dft", "energy_above_hull_meV_per_atom": 55, "magnetic_order": "none"}, "notes_on_the_results": {"notes": ["At Zn, a coarser mesh of k-points changes the gradient by 10%.", "At Sr and C, a coarser mesh of k-points may change the gradient by up to a quarter, or by 0.04 × 10²¹ V/m² where it is small.", "Where the asymmetry is near 1, Vzz's sign and axis say little.", "The remaining notes are on the crystal's structure and ground state.", "The crystal's relaxation began in space group P-1 with 6 atoms in the primitive cell, and ended within 0.03 Å of the higher symmetry of space group C2/m."]}, "run_times": {"this_property": ["r²SCAN single point with electric field gradients, 2 runs (6 atoms): 17 s (1,560 k-points) and 25 s (3,040 k-points) on 16 vCPUs (AMD EPYC)."]}}